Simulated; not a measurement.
{"formula": "MnPt", "space_group": "P4/mmm", "property": "relaxed structure and ground state", "method": {"name": "r²SCAN+rVV10", "program": "dft", "spin_orbit_shift_from": {"band gap": "r²SCAN+rVV10+SOC", "formation energy": "r²SCAN+rVV10+SOC"}, "in_general": "The crystal is relaxed with density functional theory in a plane-wave PAW code, using r²SCAN+rVV10, with spin. That is r²SCAN, a meta-GGA functional, with the nonlocal rVV10 term for dispersion forces. DFT starts from a learned potential's guess (PET-MAD or PET-OMat) where that lies near the starting structure, and from the starting structure too where the guess goes far. A few collinear magnetic orders are tried wherever a moment survives, and the relaxation keeps the starting symmetry unless such an order lowers it. All this is at 0 K, for perfectly ordered crystals, without zero-point energy, spin–orbit coupling or a Hubbard U.", "caveats": ["In our tests, without rVV10, r²SCAN made most magnetic metals' net moments too large, a few by over half. A weak moment can be several times too large, and even a large one may not be real."]}, "notes": ["In our tests, without rVV10, r²SCAN made most magnetic metals' net moments too large, a few by over half. A weak moment can be several times too large, and even a large one may not be real."], "values": {"volume_Å3_per_atom": 14.5, "density_g_per_cm3": 14.31, "formation_energy_eV_per_atom": -0.755, "cohesive_energy_eV_per_atom": 5.55, "band_gap_eV": 0.0, "formation_energy_with_spin_orbit_eV_per_atom": -0.735, "band_gap_with_spin_orbit_eV": 0.0, "magnetic_order": "antiferromagnetic", "net_spin_moment_μB_per_formula_unit": 0.0, "largest_atomic_spin_moment_μB": 4.01}, "structure": {"cell": {"a": 2.82, "c": 3.647}, "sites": [["Mn", "1a", 0, 0, 0], ["Pt", "1d", 0.5, 0.5, 0.5]], "relaxed_in": "r²SCAN+rVV10", "starting_structure": "a measured one from the Crystallography Open Database", "before_relaxation": {"space_group": "P4/mmm", "cell": {"a": 2.83, "c": 3.66}, "sites": [["Mn", "1a", 0, 0, 0], ["Pt", "1d", 0.5, 0.5, 0.5]]}}, "measured": ["Measured at an unlisted temperature: a = 2.830 Å and c = 3.660 Å (Philosophical Magazine, Serie 8 10, 291, 1964; COD 1523307). The relaxed volume is 1.1% smaller."], "notes_on_the_results": {"notes": ["Relaxed MnPt: space group P4/mmm, 2 atoms in the primitive cell, 14.50 Å³ per atom, 14.31 g/cm³", "Neighbours: Mn has 8 Pt at 2.70 Å and 4 Mn at 2.82 Å [cuboctahedron]. Pt has 8 Mn at 2.70 Å and 4 Pt at 2.82 Å [cuboctahedron].", "Formation energy: −0.755 eV per atom, from antiferromagnetic δ-Mn (space group Im-3m, lower in r²SCAN+rVV10 than its usual form) and fcc Pt (space group Fm-3m).", "Cohesive energy: 5.55 eV per atom, from free atoms. The elements' own are Mn 3.46, Pt 6.12. The calculated values leave out spin–orbit coupling.", "Magnetism: antiferromagnetic, with no net moment. Spins are opposed in all of the Mn–Mn pairs at 2.82 Å and in none at 3.65 Å. The spins form alternating (110) layers, 2.0 Å apart. The moments within atomic spheres, whose radii are about 0.4 of each atom's shortest bond and so grow with it, are Mn ±4.01 μB.", "This is the lowest state found from 14 collinear starts. On one structure close to the final one, rougher runs with fewer k-points give the states these energies in meV per Mn, by the share of Mn–Mn pairs that are opposed: this order (all at 2.82 Å and none at 3.65 Å), −257; all at 2.82 Å and all at 3.65 Å, −181; none at 2.82 Å and all at 3.65 Å, −56; parallel, 0. With each relaxed and with the full k-points, this state lies 197 meV per Mn below parallel spins. The list leaves out further states, from +17.7 up.", "Band gap (r²SCAN+rVV10): none, so it is a metal. Its electrons could fill whole bands, but these overlap the next by at least 1.91 eV. The density of states at the Fermi level, averaged over about 0.1 eV, is 0.08 per eV per atom.", "In r²SCAN+rVV10 it is a metal with spin–orbit coupling and without it. The coupling raises the density of states at the Fermi level by 0.01 per eV per atom, to 0.09.", "Spin moments in μB with the coupling (and without it, on the same k-mesh), started from the ground state's own along c: Mn 4.00 (4.01). Orbital moments aren't counted.", "In r²SCAN+rVV10 the coupling raises the formation energy by 0.020 eV per atom, to −0.735."]}, "run_times": {"this_calculation": ["r²SCAN+rVV10 single point, 17 runs (spin-polarised): from 4 s (2 atoms, 288 k-points) to 14 s (8 atoms, 512 k-points, light settings) on 4 vCPUs (AMD EPYC), summing to 2.4 min.", "r²SCAN+rVV10 single point (8 atoms, 432 k-points, spin-polarised, light settings): 9 s on 16 vCPUs (Intel Xeon).", "r²SCAN+rVV10 relaxation (2 atoms, 2,880 k-points, spin-polarised, 6 steps): 18 s on 4 vCPUs (AMD EPYC).", "r²SCAN+rVV10 relaxation, 4 runs (spin-polarised): from 9 s (4 atoms, 640 k-points, 7 steps) to 16 s (4 atoms, 686 k-points, 6 steps) on 16 vCPUs, summing to 47 s.", "r²SCAN+rVV10 single point (2 atoms, 1,728 k-points, spin-polarised, light settings): 7 s on 4 vCPUs (AMD EPYC).", "r²SCAN+rVV10 single point with band energies (4 atoms, 3,456 k-points, bands at 333 k-points, spin-polarised): 10 s on 16 vCPUs (AMD EPYC).", "r²SCAN+rVV10 single point with density of states (4 atoms, 2,304 k-points, spin-polarised): 9 s on 16 vCPUs (Intel Xeon).", "r²SCAN+rVV10+SOC single point with density of states (4 atoms, 2,304 k-points): 68 s on 16 vCPUs (Intel Xeon).", "Together these used 50 vCPU-minutes."]}}